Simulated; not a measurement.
{"formula": "YAgS2", "space_group": "R-3m", "property": "orbital make-up of the electronic states", "method": {"name": "r²SCAN+rVV10, with Löwdin's projections of the states", "program": "our DFT code", "known_error": "In our tests on 61 crystals, our DFT code and VASP agreed within 0.05 eV on a centre and 1 point on a share nine times in ten, but another choice of orbitals often changes a share by 10 to 60% of itself, and typically moves a centre by 0.1 eV, or by 0.3 for an early metal's d and 0.7 for a metal's p."}, "notes": ["Our DFT code projects the states on free atoms' orbitals, made orthogonal by Löwdin's method, and our own script averages over energy, so counts and shares are approximate.", "A shell's centre is the mean energy of the middle 80% of its filled states, over all its element's atoms, and its marks are the means around their 10% and 90% points. Its count includes its share of the bonds, so a formally empty shell has one too.", "Energies are from the valence-band top, and states are counted down to −12 eV, or −17 for Y 4d and S 3p. A shell may have gaps between its marks, so its centre is a mean and needn't be a level. Weight in a distant band can pull a mark far out, and the centre too.", "The shares of the highest filled and the lowest empty state are means over any states that are degenerate with them. Those within 0.3 eV can differ, since a flatter band nearby can outweigh that state.", "The rest of the states lies in shells that aren't named, such as most elements' outer s, or in no orbital, as between the atoms. Most metals' empty p shells aren't projected on, so their neighbours' counts and shares take in part of that weight.", "The d shell of Y is wide enough to take in part of the neighbours' states, so its weight in the filled states can be too high.", "The remaining notes are on the crystal's structure and ground state.", "r²SCAN+rVV10 puts Cu's and Ag's filled d levels too high, so such a compound's gap is typically 0.6 to 1.1 eV too narrow, and can close."], "structure": {"cell": {"a": 4.032, "c": 22.571}, "sites": [["Ag", "3a", 0, 0, 0], ["Y", "3b", 0, 0, 0.5], ["S", "6c", 0, 0, 0.1035]], "relaxed_in": "r²SCAN+rVV10", "starting_structure": "a calculated one from the Alexandria database"}, "values": {"filled_shells": {"Ag 4d": {"electrons_per_atom": 9.8, "centre_eV": -2.96, "lower_mark_eV": -4.2, "upper_mark_eV": -1.4}, "Y 4d": {"electrons_per_atom": 1.7, "centre_eV": null, "lower_mark_eV": null, "upper_mark_eV": -1.1}, "S 3p": {"electrons_per_atom": 4.8, "centre_eV": -2.06, "lower_mark_eV": -4.1, "upper_mark_eV": -0.8}}, "shares_within_0.3_eV_of_the_valence_band_top_percent": {"S 3p": 84, "Ag 4d": 11, "Y 4d": 3, "the rest": 2}, "shares_within_0.3_eV_of_the_conduction_band_bottom_percent": {"Y 4d": 56, "S 3p": 7, "Ag 4d": 1, "the rest": 36}, "shares_of_the_highest_filled_state_percent": {"S 3p": 87, "Ag 4d": 12, "the rest": 1}, "shares_of_the_lowest_empty_state_percent": {"Y 4d": 56, "S 3p": 5, "the rest": 39}}, "ground_state": {"method": "r²SCAN+rVV10", "program": "our DFT code", "energy_above_hull_meV_per_atom": 79, "magnetic_order": "none"}, "notes_on_the_results": {"notes": ["Part of Y 4d lies far down, among the s bands, which pull its lower mark down to −11.7 eV, and can pull its centre too, which comes out at −3.32 eV, so neither is given as a value.", "The remaining notes are on the crystal's structure and ground state.", "The crystal lies 79 meV per atom above another structure of this formula, one built by analogy with a form of YAgTe₂, in space group P-42_1m."]}, "run_times": {"this_property": ["Our DFT code, r²SCAN+rVV10 single point with density of states (4 atoms, 7×7×7 k-mesh, 16×16×16 k-mesh for the density of states): 11 s on 16 vCPUs (Intel Xeon)."]}}